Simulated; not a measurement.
{"title": "Selective deposition: the packing of a layer of BuSH [butanethiol] on bare Ru(10-10)", "series": [{"series": "Selective deposition: a layer of BuSH [butanethiol] on each surface", "what_changes": "the surface"}, {"series": "Selective deposition: a layer of each inhibitor on bare Ru(10-10)", "what_changes": "the inhibitor"}], "layer": "a layer of C₄H₉S from BuSH, held by S–Ru bonds", "equation": "BuSH → C₄H₉S* + ½ H₂", "notation": "A star marks what is bound to the surface.", "method": {"slab": "The slab was cut from the bulk crystal, with 8 atomic layers. The lowest 4 are held at the bulk's places. For this record DFT relaxed all but the 32 held atoms of the slab's 64 (Ru₆₄), in a periodic cell of 10.79 by 10.07 Å at 122° (0.92 nm²) that is 27.5 Å high.", "dft": "Plane-wave PAW DFT, with a cutoff of 510 eV (around which the plane waves fade out), a 3×3 mesh of k-points centred on Γ, Gaussian smearing of 0.2 eV and a dipole correction. Each gas is one molecule in a box, at the same cutoff. Structures were converged on r²SCAN+rVV10's own forces, nearly always to 0.04 eV/Å, and to 0.1 unless a doubt says otherwise, by our optimiser, in which a learned potential only chooses the next point. Each energy is then a single point with a search for lower electronic states, magnetic ones included. That search keeps the slab's magnetic order. The values in optB88-vdW, rev-vdW-DF2 and RPBE are such single points on r²SCAN+rVV10's structures, and not those methods' own minima or saddles. RPBE has no dispersion term, so can put a state that dispersion binds, as it does a large adsorbed molecule, far too high.", "form": "Its form is the product of a first reaction on the clean face: scission of its S–H bond. Our rule on r²SCAN+rVV10's rates picked it as the likeliest to last, of the forms that were calculated. The hydrogen that it leaves on the face is taken to go as H₂, with no barrier calculated. The fragment may well go on to lose more, which this layer leaves out.", "search": "Molecules were added one at a time, from 693 starts in all, which the potential PET-MAD (PET-MAD-S 1.6, learned from r²SCAN without spin), with D3(BJ) added, relaxed and ranked. The molecules could change their sites, and evenly spaced starts were tried too. The best were also annealed from 450 K with a second learned potential. At each listed coverage DFT took a few steps from the best few of each search, and relaxed the lowest. A lower packing may exist.", "lower_forms": "In r²SCAN+rVV10, the search for a precursor's reactions on this layer found the cell with 5 molecules 0.07 eV lower and the layer with a hole 0.37 eV lower. DFT relaxed each such form, in which molecules or protons have moved. The energies below are the lowest forms', but the structures, their other properties and the run times are the first search's. RPBE wasn't run on all those forms, so some energies lack it."}, "known_errors": ["This method's transition states missed our check against measurements: r²SCAN+rVV10 put 18 of 19, mostly of small molecules on silicon and metals, lower against the gas than experiments do, and was off by 0.38 eV on average (76% of their mean size, or 3.7 decades in a rate at 250 °C), and rev-vdW-DF2 by 0.30 eV (59%). A second check judged r²SCAN+rVV10's mean errors by pass marks that we fixed beforehand. Its measurements are mostly of small molecules, and its desorptions mostly of weakly bound ones, near 200 K. The 55 free-energy barriers to desorption from metals were 22% off, mostly too high, which passes, but is no better than guessing one value for all (rev-vdW-DF2 was 30% off, mostly too low, and misses). Without Au and Ag r²SCAN+rVV10's error is 32%, which would miss. The 31 on bare oxides and graphite were 18% off, which passes (rev-vdW-DF2 was 29% off, and misses). The 20 prefactors of desorption were 1.5 decades off, mostly too high, which only just passes, but is no better than guessing one value for all. The 16 free-energy barriers to a first reaction on metals were 26% off, mostly too low, which misses (rev-vdW-DF2 was 26% off, mostly too low, and misses). The 14 free-energy barriers to a layer's decomposition on metals were 51% off, mostly too high, which misses, and is no better than guessing one value for all (rev-vdW-DF2 was 50% off, and misses). The worst was four times too high, in a perfect layer that left its fragments no free site, and 3 more layers gave no value. The 10 chances that a precursor reacts at a collision were 4.2 decades off, too high in 8, which misses, and is no better than guessing one value for all (rev-vdW-DF2 was 4.0 decades off, too high in 8, and misses). About half of those references are our estimates from the dose that saturates a face, whereas the calculation is for its best site. The 12 chances that H₂ or CH₄ reacts at a collision with a metal were 1.6 decades off, too high in 12, which passes (rev-vdW-DF2 was 1.0 decades off, too high in 10, and passes). The 43 full layers' densities were 27% off, which misses. On metals the outcome was right for 42 of 43 molecules that react on heating, and 18 of 27 that leave whole, which misses. Another 5 of its slowest cases hadn't ended. No rate was checked for a precursor of Mo, Ru or Hf, on a native oxide, or for any precursor on a layer.", "Of 30 random early layers that were searched again, twice as hard and from another seed, 28 (nine on conductors) were compared in r²SCAN+rVV10, as the other two had since been given another form. The full layer's count changed in 10 (36%), by one molecule in seven and by two in three, so its density is rough. At the same coverage the mean energy of adding moved by 0.05 eV on average (4% of its mean size), either way. The first molecule's moved by over 0.1 eV in five, and by 0.69 eV (32%) at most.", "In r²SCAN+rVV10 this slab is slightly lower with weak magnetic moments, which are probably an artefact of the functional.", "Every molecule takes one form, that of the first on the clean face, and counts only if it lies about as close to the face as that. Later reactions, such as further bonds to the face or cross-links, are left out, as are the barriers to adding each molecule. The cell holds a whole number of molecules, so the density comes in steps of 1.09 per nm². A real layer has disorder and gaps that so small a cell can't show.", "Energies are electronic ones, extrapolated to no smearing, with no zero-point, thermal or entropy terms and no spin–orbit coupling. They hold for this slab and coverage, and the slab's size wasn't varied for this case.", "These are calculated steps on ideal slabs, and no forecast of whether or where a film grows, even where the methods agree. A rule that we built on such steps called 22 of 50 published cases of selective deposition rightly (44%), where always saying “no selectivity” gets 25."], "doubts": ["Some of these results are doubtful; see the notes after them."], "coverages": {"about": "An energy of adding is the equation's, for each molecule that was added since the row before, and is negative where that is favourable. Heights are those of each molecule's top atom above the clean face's four highest heavy atoms. The hidden share and the widest opening (a circle's diameter) are of the molecules' van der Waals spheres, seen from straight above. The spacing is the mean distance to the nearest molecule's foot. Charges are Bader's, for each molecule's largest fragment. All but the energies are r²SCAN+rVV10's.", "in_order": [{"molecules": 0, "per_nm2": 0.0, "dipole_e_Å": 0.01, "cell's_moment_muB": 0.0, "work_function_eV": 4.86}, {"molecules": 1, "per_nm2": 1.1, "energy_of_adding_eV": {"r²SCAN+rVV10": -2.8, "rev-vdW-DF2": -2.6, "optB88-vdW": -2.61, "RPBE": -1.19}, "bonds_to_the_face": {"S–Ru": {"for_each_molecule": 2.0, "mean_Å": 2.35}}, "heights_Å": [3.9], "spacing_Å": 10.1, "hidden_share": 0.37, "widest_opening_Å": 5.9, "charge_e": -0.28, "dipole_e_Å": 0.42, "cell's_moment_muB": 0.2, "work_function_eV": 4.05}, {"molecules": 2, "per_nm2": 2.2, "bonds_to_the_face": {"S–Ru": {"for_each_molecule": 2.0, "mean_Å": 2.36}}, "heights_Å": [3.9, 3.9], "spacing_Å": 5.0, "hidden_share": 0.74, "widest_opening_Å": 1.9, "charge_e": -0.32, "dipole_e_Å": 0.62, "cell's_moment_muB": 0.0, "work_function_eV": 3.65}, {"molecules": 3, "per_nm2": 3.3, "bonds_to_the_face": {"S–Ru": {"for_each_molecule": 2.0, "mean_Å": 2.34}}, "heights_Å": [4.0, 6.4, 6.5], "spacing_Å": 5.0, "hidden_share": 0.86, "widest_opening_Å": 1.6, "charge_e": -0.29, "dipole_e_Å": 0.56, "cell's_moment_muB": 0.8, "work_function_eV": 3.79}, {"molecules": 4, "per_nm2": 4.4, "bonds_to_the_face": {"S–Ru": {"for_each_molecule": 2.0, "mean_Å": 2.33}}, "heights_Å": [6.5, 6.5, 6.5, 6.5], "spacing_Å": 5.0, "hidden_share": 0.96, "widest_opening_Å": 0.4, "charge_e": -0.27, "dipole_e_Å": 0.53, "cell's_moment_muB": 0.0, "work_function_eV": 3.83}, {"molecules": 5, "per_nm2": 5.5, "bonds_to_the_face": {"S–Ru": {"for_each_molecule": 3.0, "mean_Å": 2.34}}, "heights_Å": [6.3, 7.4, 7.4, 7.6, 7.7], "spacing_Å": 3.7, "hidden_share": 0.98, "widest_opening_Å": 0.5, "charge_e": -0.33, "dipole_e_Å": 1.08, "cell's_moment_muB": 1.6, "work_function_eV": 2.75}, {"molecules": 6, "per_nm2": 6.5, "is": "the full layer", "bonds_to_the_face": {"S–Ru": {"for_each_molecule": 3.0, "mean_Å": 2.38}}, "heights_Å": [7.2, 7.4, 7.4, 7.6, 7.6, 7.7], "spacing_Å": 3.4, "hidden_share": 1.0, "widest_opening_Å": 0.1, "charge_e": -0.32, "dipole_e_Å": 1.09, "cell's_moment_muB": 0.2, "work_function_eV": 2.73}, {"molecules": 7, "per_nm2": 7.6, "is": "one more than the full layer", "bonds_to_the_face": {"S–Ru": {"for_each_molecule": 3.0, "mean_Å": 2.39}}, "heights_Å": [7.7, 7.7, 7.8, 7.8, 7.9, 8.0, 8.0], "spacing_Å": 3.4, "hidden_share": 1.0, "widest_opening_Å": 0.0, "charge_e": -0.33, "dipole_e_Å": 1.27, "cell's_moment_muB": 0.1, "work_function_eV": 2.37}]}, "full_layer": {"criterion": "By our own criterion the layer is full once further molecules would each gain over 2.0 eV less than the first, on average. That is, roughly and within bounds of our own, how much more weakly a molecule could bind and still be taken up and stay at 200 °C.", "molecules": 6, "per_nm2": 6.5, "count_by_each_method_among_the_listed_coverages": {"r²SCAN+rVV10": 6, "rev-vdW-DF2": 6, "optB88-vdW": 6}}, "values": [{"quantity": "the energy of adding the first molecule", "eV": {"r²SCAN+rVV10": -2.8, "rev-vdW-DF2": -2.6, "optB88-vdW": -2.61, "RPBE": -1.19}, "agreement": "The slab's 3 methods with dispersion agree on the sign, and span 0.20 eV, or 7% of r²SCAN+rVV10's value. RPBE, without dispersion, has the same sign as r²SCAN+rVV10."}, {"quantity": "the mean energy of adding a molecule, up to the full layer", "eV": {"r²SCAN+rVV10": -2.24, "rev-vdW-DF2": -2.05, "optB88-vdW": -2.09, "RPBE": -0.39}, "agreement": "The slab's 3 methods with dispersion agree on the sign, and span 0.19 eV, or 8% of r²SCAN+rVV10's value. RPBE, without dispersion, has the same sign as r²SCAN+rVV10."}], "notes": ["In optB88-vdW the atoms' moments differ much from r²SCAN+rVV10's in the clean slab, the cell with 1 molecule, the cell with 2 molecules, the cell with 3 molecules, the cell with 4 molecules, the cell with 5 molecules, the cell with 6 molecules, the cell with 7 molecules and the layer with a hole.", "In rev-vdW-DF2 the atoms' moments differ much from r²SCAN+rVV10's in the clean slab, the cell with 1 molecule, the cell with 2 molecules, the cell with 3 molecules, the cell with 4 molecules, the cell with 5 molecules, the cell with 6 molecules, the cell with 7 molecules and the layer with a hole.", "In RPBE the atoms' moments differ much from r²SCAN+rVV10's in the clean slab, the cell with 1 molecule, the cell with 2 molecules, the cell with 3 molecules, the cell with 4 molecules, the cell with 5 molecules, the cell with 6 molecules, the cell with 7 molecules and the layer with a hole."], "structure": {"about": "The full layer as r²SCAN+rVV10 relaxed it, in Å, without the hydrogens on carbon. The vacuum lies along +z.", "cell_in_the_plane": [[10.79, 0.0], [-5.39, 8.5]], "molecules": ["C 3.95 8.20 20.40; C 4.03 9.18 19.24; C 4.04 8.50 17.88; C 4.08 9.51 16.75; S 4.01 8.72 15.10", "C -3.59 5.04 20.47; C -3.52 4.74 18.97; C -3.52 6.01 18.12; C -3.53 5.72 16.63; S -3.75 7.28 15.72", "C 0.50 8.83 20.30; C 0.59 8.55 18.80; C 0.69 9.83 17.97; C 0.81 9.60 16.47; S 1.16 11.23 15.67", "C 3.11 4.68 20.40; C 3.92 4.81 19.12; C 3.10 5.05 17.86; C 4.00 5.18 16.64; S 3.06 5.27 15.06", "C 2.04 0.67 20.45; C 2.77 1.11 19.18; C 1.85 1.38 18.00; C 2.62 1.66 16.73; S 1.56 2.02 15.23", "C -0.29 3.99 20.11; C -0.21 5.09 19.06; C -0.30 4.61 17.61; C -0.18 5.79 16.67; S -0.18 5.41 14.87"], "atoms_of_the_face_that_they_are_bonded_to": "Ru 4.11 5.32 13.00; Ru 9.44 1.06 13.01; Ru -1.44 5.29 12.98; Ru 1.38 1.11 13.06; Ru 1.31 5.32 12.91; Ru 5.52 7.44 13.89; Ru 7.99 3.12 13.77; Ru -2.66 7.49 13.70; Ru -0.04 3.24 13.87; Ru -0.01 7.46 13.71; Ru 2.73 3.28 13.76; Ru 2.65 7.38 13.84; Ru 5.42 3.16 13.71"}, "notes_on_the_results": {"doubts": ["The single point of the cell with 4 molecules lies 0.16 eV below its relaxation's last energy, so the two are in unlike electronic states.", "The program warned of the layer with a hole (unconfirmed state)."]}, "run_times": ["search for a layer's packing with the learned potential PET-MAD and D3(BJ), 8 runs (78 to 176 atoms): 263 to 492 s each on 32 vCPUs (AMD EPYC, Intel Xeon).", "r²SCAN+rVV10 relaxation, with the learned potential PET-MAD choosing the steps, 6 runs (64 to 134 atoms): 110 to 1,749 s each on 16 vCPUs (AMD EPYC, Intel Xeon).", "r²SCAN+rVV10 single point, with a search for lower electronic states, 13 runs (64 to 162 atoms): 776 to 12,969 s each on 16 vCPUs (AMD EPYC, Intel Xeon).", "anneals by molecular dynamics, and relaxations with a learned potential, and not DFT, 7 runs (78 to 162 atoms): 130 to 178 s each on one shared H100.", "r²SCAN+rVV10 start of a relaxation, with the learned potential PET-MAD choosing the steps, 35 runs (78 to 162 atoms): 96 to 1,028 s each on 16 vCPUs (AMD EPYC, Intel Xeon).", "r²SCAN+rVV10 relaxation, with the learned potential PET-MAD choosing the steps, 7 runs (92 to 162 atoms): 434 to 1,341 s each on 32 vCPUs (AMD EPYC, Intel Xeon).", "r²SCAN+rVV10 single point, with a search for lower electronic states, 7 runs (92 to 162 atoms): 990 to 4,133 s each on 32 vCPUs (AMD EPYC, Intel Xeon).", "r²SCAN+rVV10 relaxation of a molecule in the DFT code, with the learned potential PET-MAD choosing the steps, 2 runs (2 to 15 atoms): 13 to 36 s each on 8 vCPUs (AMD EPYC).", "r²SCAN+rVV10 single point of a molecule in the DFT code, with a search for lower electronic states, 2 runs (2 to 15 atoms): 14 to 39 s each on 8 vCPUs (AMD EPYC).", "search for a layer's weakest molecule with the learned potential PET-MAD and D3(BJ) (148 atoms): 53 s on 16 vCPUs (AMD EPYC).", "rev-vdW-DF2 single point, with a search for lower electronic states, 2 runs (64 to 78 atoms): 286 to 692 s each on 16 vCPUs (AMD EPYC, Intel Xeon).", "optB88-vdW single point, with a search for lower electronic states, 2 runs (64 to 78 atoms): 218 to 379 s each on 16 vCPUs (AMD EPYC).", "RPBE single point, with a search for lower electronic states, 2 runs (64 to 78 atoms): 260 to 388 s each on 16 vCPUs (AMD EPYC).", "rev-vdW-DF2 single point, with a search for lower electronic states, 7 runs (92 to 162 atoms): 183 to 283 s each on 32 vCPUs (AMD EPYC).", "optB88-vdW single point, with a search for lower electronic states, 7 runs (92 to 162 atoms): 182 to 354 s each on 32 vCPUs (AMD EPYC, Intel Xeon).", "RPBE single point, with a search for lower electronic states, 7 runs (92 to 162 atoms): 197 to 404 s each on 32 vCPUs (AMD EPYC, Intel Xeon).", "rev-vdW-DF2 single point of a molecule in the DFT code, with a search for lower electronic states, 2 runs (2 to 15 atoms): 14 to 28 s each on 8 vCPUs (AMD EPYC).", "optB88-vdW single point of a molecule in the DFT code, with a search for lower electronic states, 2 runs (2 to 15 atoms): 14 to 29 s each on 8 vCPUs (AMD EPYC).", "RPBE single point of a molecule in the DFT code, with a search for lower electronic states, 2 runs (2 to 15 atoms): 7 to 17 s each on 8 vCPUs (AMD EPYC)."]}